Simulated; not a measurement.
{"material": "amorphous Fe₈₄Sn₁₆", "nominal_atomic_percent": {"Fe": 84.0, "Sn": 16.0}, "how_its_cells_were_made": "The learned potential PET-OMat-S 1.0 cooled 4 melts of about 100 atoms (starting temperature 1300 to 1600 K) at 11 to 37 K/ps, with its pressure corrected to DFT's, to 45% of their starting temperature, and then to 300 K in a few ps. VASP, in r²SCAN at one k-point, with collinear spin from a ferromagnetic start, then relaxed each glass's atoms and volume at 0 K. So fast a quench leaves more disorder than a real glass has, and the composition may really crystallise or unmix.", "cell": "Number 4 of 4. One cell's values scatter about the glass's.", "atoms_in_the_cell": {"Fe": 84, "Sn": 16}, "structure": {"method": "A learned potential's quench, relaxed in r²SCAN by VASP.", "cubic_cell_side_angstrom": 11.174, "positions_angstrom": {"Fe": [[2.03, 6.1, 9.16], [9.92, 4.79, 2.65], [5.13, 1.5, 7.58], [5.78, 10.6, 8.98], [1.37, 9.88, 6.59], [9.67, 6.75, 4.36], [3.54, 10.19, 7.82], [0.61, 4.31, 10.1], [1.35, 1.04, 5.63], [8.2, 9.05, 6.19], [0.22, 2.46, 8.05], [0.21, 4.96, 7.41], [3.06, 5.11, 4.42], [8.28, 2.93, 2.56], [2.69, 11.09, 0.83], [10.81, 0.01, 4.16], [9.76, 10.73, 10.34], [6.46, 1.43, 1.46], [3.23, 8.35, 5.91], [7.26, 6.91, 5.46], [1.96, 0.36, 3.31], [6.48, 10.0, 2.23], [6.14, 8.81, 10.61], [7.42, 10.88, 11.02], [8.7, 2.64, 7.09], [5.49, 4.84, 4.63], [8.1, 2.2, 10.94], [3.71, 0.62, 9.67], [1.89, 3.46, 6.08], [10.24, 5.57, 0.37], [10.26, 8.94, 3.05], [8.69, 1.62, 4.58], [10.75, 2.37, 3.25], [8.44, 10.46, 4.17], [7.41, 5.72, 3.2], [0.38, 6.76, 2.55], [5.98, 1.49, 10.16], [4.12, 2.61, 4.78], [5.2, 5.56, 1.87], [1.9, 2.74, 3.81], [3.62, 9.41, 10.25], [2.7, 1.62, 7.59], [10.48, 9.13, 8.53], [1.01, 7.64, 7.47], [4.29, 3.85, 6.79], [4.41, 5.35, 8.65], [0.54, 4.8, 4.43], [3.6, 3.82, 2.37], [7.78, 8.26, 3.55], [6.11, 9.6, 4.79], [10.52, 9.02, 5.48], [8.73, 0.58, 2.03], [1.14, 4.46, 1.9], [6.46, 2.77, 5.63], [1.8, 2.17, 1.44], [7.94, 4.84, 1.04], [4.38, 8.59, 1.4], [10.73, 8.28, 0.3], [4.02, 2.13, 0.45], [1.87, 2.2, 10.17], [9.13, 7.03, 1.9], [10.8, 6.64, 9.4], [8.64, 9.37, 1.27], [4.75, 6.45, 6.31], [1.3, 6.43, 0.25], [2.85, 6.37, 2.17], [1.94, 8.68, 1.06], [8.21, 0.91, 8.92], [10.81, 2.65, 5.66], [2.27, 3.91, 8.39], [8.05, 9.59, 8.77], [5.01, 10.89, 0.47], [6.67, 3.04, 8.53], [4.21, 2.98, 9.26], [2.51, 5.82, 6.72], [6.71, 7.49, 1.42], [5.93, 3.28, 2.89], [1.44, 8.44, 9.8], [0.81, 7.06, 5.2], [3.51, 7.79, 8.27], [2.93, 4.39, 11.05], [4.15, 1.28, 2.69], [4.17, 10.07, 3.1], [6.34, 0.9, 3.89]], "Sn": [[7.12, 0.3, 6.49], [5.01, 7.4, 3.78], [10.44, 2.74, 0.66], [4.1, 6.83, 10.81], [8.35, 7.32, 10.43], [8.81, 4.29, 5.0], [5.83, 4.04, 11.0], [1.75, 8.95, 3.74], [3.87, 0.03, 5.43], [0.08, 10.88, 1.41], [9.54, 6.99, 7.08], [9.23, 4.17, 9.22], [10.11, 0.18, 6.87], [5.94, 8.42, 7.51], [1.18, 11.02, 9.21], [6.77, 5.12, 7.22]]}}, "density": {"method": "The volume that VASP's r²SCAN gave after the learned potential's quench.", "known_error": "Against 31 measured amorphous metals it was 3% high on average, and its root-mean-square error in a change was 9%.", "g_per_cm3": 7.84}}